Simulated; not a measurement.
{"conductor": "Mo (bcc)", "boundary": "Σ9 (221)[1-10] symmetric tilt boundary", "disorientation_deg": 38.9, "guest": "Ru", "series": ["The resistance that guests add to the Σ9 (221)[1-10] symmetric tilt boundary of Mo (bcc)", "The resistance that Ru adds to conductors' grain boundaries"], "method": "Landauer transmission at zero bias between two semi-infinite perfect crystals, from plane-wave PAW DFT in our DFT code, in r²SCAN, PBEsol and LAK (the meta-GGA of Lebeda, Aschebrock and Kümmel), all on one structure. The junction's potential comes from a slab of 94 atoms, with about 15 Å or more of each crystal, k-points that span 38 Å or more, a Gaussian smearing of 0.1 eV and no search for lower electronic states. Each crystal's potential comes from a bulk run of its own. The plane waves fade out smoothly around 450 eV in r²SCAN, 360 eV in PBEsol and 570 eV in LAK. The conductance per area, G, is averaged over the electrons' energies at 300 K, with the atoms at rest, and is summed over 919 inequivalent k-points in r²SCAN, which the program refined. With G₁ and G₂ the perfect crystals' ballistic conductances, the specific resistance is 1/G − (1/G₁ + 1/G₂)/2, a formula that takes the arriving electrons' directions to be randomised. 1 fΩ m² is 10⁻¹⁵ Ω m². Those sizes and methods are of the cell with 3.36 guests per nm². The clean boundary has the same cutoffs, in its own repeat.", "structure_found_by": "The clean boundary is flat, ordered and at 0 K. 2,427 trials on interatomic potentials, ranked by the learned potential PET-MAD, proposed its forms. r²SCAN relaxed the best in a periodic bicrystal, whose boundaries are about 13 Å apart, and this is the lowest that ended soundly, or the simplest that ties with it. It was then set between two perfect crystals at r²SCAN's lattice, which were held at the offset of that bicrystal's grains, and r²SCAN relaxed the 20 Å between them again, in a slab with about 7 Å or more of each. At 1.12 guests per nm², a learned potential proposed the guest's sites, r²SCAN relaxed 7 of them, and the lowest sound one was taken. Each denser cell starts from that site in a smaller repeat, with no new search, so it needn't be the lowest form at its coverage, and whether it would form wasn't calculated. Every cell was relaxed as a bicrystal with guests at one of its two boundaries, whose grains could part and slide, and then between perfect crystals as the clean one was. The guests are an ordered array, and not a random one. The dilute guest had no moment over 0.1 μB, so no cell has spin.", "tests": "On 15 ordered grain boundaries in 11 conductors, 25 Å of each crystal in the slab changed the resistance by at most 0.5%. Relaxing a region about 10 Å thicker around each of those boundaries changed its resistance by at most 2%. As a second code, SIESTA with TBtrans repeated 200 of our smaller ordered boundaries in PBEsol, on the same structures and by the same formula. Of those, 95 had a guest, and 183 were drawn at random. It gave no result on 2 more. Our DFT code's whole resistance differed from SIESTA's by a median 1.3%, and by at most 20%. In seven null tests, in which the guest was the host's own atom in a shaken supercell, the resistance came within 1.5% of the clean boundary's, and our margin for a real change is twice that. Without the refined run, what the guests add in the main method moved by a median 0.2% of the clean boundary's resistance, and by at most 3%, in 51 cells of 19 cases. A null test at copper's coherent twin was then 3.6% off, so without that run the margin is 7% at a boundary that reflects under a tenth.", "lab_check": "We found no usable measurement of what a known amount of an impurity adds to a boundary's resistance. On elemental metals' clean boundaries this method missed its lab check, as in earlier studies, since real polycrystals resisted up to several times as much.", "the_dilute_site": {"about": "In r²SCAN, PBEsol and RPBE, on r²SCAN's structures, scaled to each method's lattice, at a fixed length and at 0 K. A negative energy favours the boundary over the guest's lowest site in the bulk. In 20 tests, twice the area moved such an energy by about 0.04 eV on average (3 to 6% of the mean size), and by 0.2 eV at most. The lab check above isn't of these energies.", "sort": "in place of Mo", "distance_from_the_boundary's_plane_A": 0.53, "segregation_energy_eV": {"r²SCAN": -1.43, "PBEsol": -1.34, "RPBE": -1.31}}, "by_coverage": [{"guests_per_nm2": 1.12, "guests'_spacing_along_their_rows_and_between_those_A": [9.5, 9.4], "doubts": ["Some of these results are doubtful; see the notes after them."], "results": {"r²SCAN": {"specific_resistance_fOhm_m2": 0.891, "conductance_per_fOhm_m2": 0.579, "perfect_crystal's_ballistic_conductance_per_fOhm_m2": 1.2, "percent_of_channels_reflected": 51.6, "program's_estimate_of_the_k_sum's_error_in_the_conductance_percent": 0.8}, "PBEsol": {"specific_resistance_fOhm_m2": 0.842, "conductance_per_fOhm_m2": 0.6062, "perfect_crystal's_ballistic_conductance_per_fOhm_m2": 1.24, "percent_of_channels_reflected": 51.0, "program's_estimate_of_the_k_sum's_error_in_the_conductance_percent": 0.8}, "LAK": {"specific_resistance_fOhm_m2": 0.942, "conductance_per_fOhm_m2": 0.5521, "perfect_crystal's_ballistic_conductance_per_fOhm_m2": 1.15, "percent_of_channels_reflected": 52.0, "program's_estimate_of_the_k_sum's_error_in_the_conductance_percent": 0.8}}, "clean_boundary's_specific_resistance_fOhm_m2": {"r²SCAN": 0.894, "PBEsol": 0.846, "LAK": 0.944}, "added_resistance_fOhm_m2": {"r²SCAN": -0.003, "PBEsol": -0.004, "LAK": -0.002}, "added_as_percent_of_the_clean": {"r²SCAN": 0, "PBEsol": 0, "LAK": 0}, "agreement": "The change is within our margin of 3% in every method.", "in_r²SCAN": {"guest's_neighbours_within_1.25_times_its_shortest_bonds_A": {"Mo": [2.4, 2.45, 2.56, 2.72, 2.72, 2.77, 2.87, 2.87, 2.88, 2.89]}, "widening_over_the_clean_boundary_A": -0.02, "grains'_slide_from_the_start_A": 0.0, "largest_change_in_a_distance_under_3.5_A_from_the_start_A": 0.02, "guest's_Bader_charge_e": -0.98}, "notes_on_the_results": {"doubts": ["In r²SCAN and PBEsol and LAK this cell or the clean one lacks the second, refined self-consistent run, so their difference is less sure.", "In the transmission's longer slab r²SCAN leaves a force of 0.10 eV/Å on a relaxed atom."]}}, {"guests_per_nm2": 3.36, "guests'_spacing_along_their_rows_and_between_those_A": [4.5, 6.7], "doubts": ["Some of these results are doubtful; see the notes after them."], "results": {"r²SCAN": {"specific_resistance_fOhm_m2": 0.914, "conductance_per_fOhm_m2": 0.5716, "perfect_crystal's_ballistic_conductance_per_fOhm_m2": 1.2, "percent_of_channels_reflected": 52.3, "program's_estimate_of_the_k_sum's_error_in_the_conductance_percent": 0.8}, "PBEsol": {"specific_resistance_fOhm_m2": 0.852, "conductance_per_fOhm_m2": 0.6024, "perfect_crystal's_ballistic_conductance_per_fOhm_m2": 1.24, "percent_of_channels_reflected": 51.3, "program's_estimate_of_the_k_sum's_error_in_the_conductance_percent": 0.8}, "LAK": {"specific_resistance_fOhm_m2": 0.993, "conductance_per_fOhm_m2": 0.5369, "perfect_crystal's_ballistic_conductance_per_fOhm_m2": 1.15, "percent_of_channels_reflected": 53.3, "program's_estimate_of_the_k_sum's_error_in_the_conductance_percent": 0.8}}, "clean_boundary's_specific_resistance_fOhm_m2": {"r²SCAN": 0.894, "PBEsol": 0.846, "LAK": 0.944}, "added_resistance_fOhm_m2": {"r²SCAN": 0.021, "PBEsol": 0.006, "LAK": 0.049}, "added_as_percent_of_the_clean": {"r²SCAN": 2, "PBEsol": 1, "LAK": 5}, "agreement": "The change is within our margin of 3% in some of the methods.", "in_r²SCAN": {"guest's_neighbours_within_1.25_times_its_shortest_bonds_A": {"Mo": [2.39, 2.45, 2.57, 2.7, 2.7, 2.76, 2.9, 2.9, 2.9, 2.9]}, "widening_over_the_clean_boundary_A": -0.05, "grains'_slide_from_the_start_A": 0.02, "largest_change_in_a_distance_under_3.5_A_from_the_start_A": 0.06, "guest's_Bader_charge_e": -0.99}, "notes_on_the_results": {"doubts": ["In r²SCAN and PBEsol and LAK this cell or the clean one lacks the second, refined self-consistent run, so their difference is less sure."]}}], "the_boundary": {"about": "In r²SCAN, for the clean boundary in the periodic bicrystal. A bond joins atoms within 3.8 Å. An atom is disturbed if its neighbours lie, as a root mean square, over a tenth of the shortest bond from their places in either grain.", "lattice_constants_A": [3.151, 3.151, 3.151], "energy_J_m2": 2.258, "excess_volume_A3_per_A2": 0.25, "repeat's_area_A2": 29.8, "the_boundary's_plane_is": "no mirror or glide plane", "disturbed_atoms_per_nm2": 33.6, "net_bonds_missing_per_nm2": 13.4, "shortest_distances_A": {"bicrystal": {"Mo–Mo": 2.41}, "bulk": {"Mo–Mo": 2.73}}}, "structure_at_3.36_guests_per_nm2": {"guest's_place_among_the_atoms_between_counted_from_0": 18, "repeat_in_the_plane_A": [[4.4559, 0.0, 0.0], [2.2279, 6.6838, 0.0]], "lower_crystal": {"fills_the_heights_below_A": 3.032, "vectors_A": [[-4.4559, 0.0, 0.0], [-2.2279, -6.6838, 0.0], [-2.2279, -1.4853, 0.5251]], "atoms_A": [["Mo", 2.227, 1.366, 6.445]]}, "atoms_between_A": [["Mo", 4.455, 3.589, 3.292], ["Mo", 2.227, 2.111, 3.825], ["Mo", 4.455, 0.623, 4.341], ["Mo", 4.455, 5.826, 4.869], ["Mo", 2.227, 4.339, 5.392], ["Mo", 4.455, 2.853, 5.928], ["Mo", 2.227, 1.364, 6.429], ["Mo", 2.227, 6.565, 6.971], ["Mo", 4.455, 5.083, 7.499], ["Mo", 2.227, 3.59, 8.019], ["Mo", 4.455, 2.115, 8.511], ["Mo", 2.227, 0.616, 9.076], ["Mo", 2.227, 5.823, 9.59], ["Mo", 4.455, 4.35, 10.167], ["Mo", 2.227, 2.83, 10.626], ["Mo", 4.455, 1.408, 11.04], ["Mo", 4.454, 6.498, 11.776], ["Mo", 2.227, 5.022, 12.082], ["Ru", 4.454, 0.787, 13.351], ["Mo", 2.226, 2.313, 13.354], ["Mo", 4.454, 3.799, 13.801], ["Mo", 2.225, 5.231, 14.617], ["Mo", 2.226, 0.082, 15.063], ["Mo", 4.453, 1.618, 15.652], ["Mo", 2.225, 3.044, 16.071], ["Mo", 4.453, 4.558, 16.617], ["Mo", 2.225, 6.025, 17.166], ["Mo", 2.225, 0.839, 17.681], ["Mo", 4.453, 2.334, 18.212], ["Mo", 2.225, 3.816, 18.736], ["Mo", 4.453, 5.304, 19.253], ["Mo", 4.453, 0.108, 19.779], ["Mo", 2.225, 1.591, 20.311], ["Mo", 4.453, 3.075, 20.829], ["Mo", 2.225, 4.557, 21.352], ["Mo", 4.453, 6.039, 21.875]], "upper_crystal": {"fills_the_heights_above_A": 22.14, "vectors_A": [[4.4559, 0.0, 0.0], [2.2279, 6.6838, 0.0], [2.2279, 1.4853, 0.5251]], "atoms_A": [["Mo", 4.452, 5.298, 19.252]]}}, "run_times": ["r²SCAN relaxation between two leads, in our DFT code (63 atoms): 13 s on one H200.", "r²SCAN relaxation of a bicrystal and its third vector, in our DFT code, 2 runs (144 atoms): 137 to 223 s each on 32 vCPUs (AMD EPYC 9755).", "r²SCAN relaxation between two leads, in our DFT code, 2 runs (62 to 189 atoms): 101 to 471 s each on 32 vCPUs (AMD EPYC).", "r²SCAN transmission in our DFT code, 3 runs (94 to 285 atoms): 70 to 709 s each on one H100.", "PBEsol transmission in our DFT code, 3 runs (94 to 285 atoms): 66 to 550 s each on one H100.", "LAK transmission in our DFT code, 3 runs (94 to 285 atoms): 82 to 754 s each on one H100.", "r²SCAN relaxation of a bicrystal and its third vector, in our DFT code, 2 runs (48 atoms): 133 to 195 s each on 16 vCPUs (Intel Xeon)."]}